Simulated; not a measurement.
{"formula": "Ca2Ge3O8", "space_group": "C2/m", "property": "surface energy and band edges", "of": {"face": "(3 1 -1)", "termination": "2 O, with Ge at 0.38 Å beneath it as cut"}, "method": {"name": "r²SCAN on a slab, with HSE06 for the band edges that are marked so", "program": "dft", "known_error": "In our tests on ten faces, ionisation energies were on average 0.4 eV off in HSE06 and 0.8 in r²SCAN, and up to 1.1 and 1.7 too low (MgO), and seven faces' affinities 0.3 and 0.4 eV off on average, and up to 0.9 and 1.2; the surface energy is untested."}, "notes": ["The band edges are the crystal's own, and leave out the face's states in the gap.", "The cut breaks 7.8 Ca–O (2.27 to 2.47 Å) and 7.8 Ge–O (1.89 to 2.04 Å) bonds per nm², for the two new faces together.", "The slab is bare and stoichiometric. A learned potential (PET-OMat) chose its cut and starting positions, from which r²SCAN relaxed it, with its middle held. A reconstruction may have been missed.", "The remaining notes are on the crystal's structure and ground state.", "The gap in r²SCAN is typically 20 to 30% too narrow, by our tests."], "values": {"surface_energy_J_per_m2": 0.82, "ionisation_energy_eV": 7.11, "electron_affinity_eV": 3.22, "ionisation_energy_hse06_eV": 7.94, "electron_affinity_hse06_eV": 2.88, "gap_at_face_eV": 3.55, "filled_surface_states_above_valence_top_eV": 0.34, "tensile_surface_stress_averaged_over_directions_N_per_m": 1.1, "outer_atoms_move_out_from_slab_middle_A": {"O": -0.03}}, "structure": {"cell": {"a": 11.143, "b": 5.88, "c": 4.92, "beta": 110.17}, "sites": [["Ca", "4i", 0.2771, 0, 0.8354], ["Ge", "2a", 0, 0, 0], ["Ge", "4h", 0, 0.2642, 0.5], ["O", "4i", 0.0972, 0, 0.4031], ["O", "4i", 0.3948, 0, 0.5387], ["O", "8j", 0.0983, 0.2205, 0.8899]], "relaxed_in": "r²SCAN", "starting_structure": "a calculated one from the Open Quantum Materials Database", "slab": {"atoms": 78, "thickness_A": 17.7, "surface_cell": {"a": 6.71, "b": 7.67, "gamma": 87.2}}}, "ground_state": {"method": "r²SCAN", "program": "dft", "energy_above_hull_meV_per_atom": 18, "magnetic_order": "none"}, "run_times": {"this_property": ["The learned potential PET-OMat, first guess at the structure, which DFT may not use (13 atoms): 10 s on 4 vCPUs (Intel Xeon).", "The learned potential PET-OMat, screening and relaxations of candidate slabs, 3 runs (at most 128 atoms): from 63 s (1 face) to 7.7 min (15 faces) on 16 vCPUs (AMD EPYC), summing to 10 min.", "r²SCAN relaxation in a fixed cell, 6 runs (cell with vacuum): from 11 s (26 atoms, 12 k-points, 5 steps) to 33 s (52 atoms, 9 k-points, 5 steps) on 16 vCPUs (AMD EPYC), summing to 2.2 min.", "r²SCAN single point, 7 runs: from 5 s (13 atoms, 100 k-points) to 26 s (78 atoms, 9 k-points, cell with vacuum) on 16 vCPUs (AMD EPYC), summing to 1.7 min.", "r²SCAN single point, 5 runs: from 5 s (13 atoms, 81 k-points) to 21 s (39 atoms, 6 k-points, cell with vacuum) on 4 vCPUs (AMD EPYC), summing to 68 s.", "r²SCAN single point with band energies, 3 runs (cell with vacuum): from 29 s (39 atoms, 20 k-points, bands at 28 k-points) to 89 s (78 atoms, 9 k-points, bands at 20 k-points) on 16 vCPUs (AMD EPYC), summing to 2.9 min.", "r²SCAN single point with band energies, 2 runs (13 atoms, bands at 1 k-point): 7 s (32 k-points) and 8 s (48 k-points) on 4 vCPUs (AMD EPYC).", "HSE06 single point with band energies (13 atoms, 32 k-points, bands at 4 k-points): 9 s on 16 vCPUs (AMD EPYC).", "HSE06 single point, 3 runs (cell with vacuum): from 2.5 min (26 atoms, 9 k-points) to 13 min (52 atoms, 4 k-points) on 16 vCPUs (AMD EPYC), summing to 21 min.", "Together these used 10 vCPU-hours.", "These runs were for 3 cuts of its faces together."]}}